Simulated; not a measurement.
{"formula": "Cr2P", "space_group": "P-62m", "property": "plasma frequency and Fermi velocity", "method": {"name": "r²SCAN", "program": "The DFT code and BoltzTraP2 26.3.1", "known_error": "In our tests on 28 metals, its plasma frequencies missed the measured ones by 13% in the median and were mostly too high, most of all in the magnets Fe and FeSn, at 1.7 and 2.6 times the measured."}, "notes": ["BoltzTraP2 interpolated the bands from 160 irreducible k-points. The sums over the Fermi surface are at 300 K, without spin–orbit coupling. The plasma frequency is Drude's, unscreened. All electrons are taken to have one mean free path λ, which isn't calculated. Correlations that make electrons heavier are left out.", "These are the figures of the magnetic order that is given, and can change much with that order.", "The remaining notes are on the crystal's structure and ground state.", "r²SCAN can give a metal moments that are too large, or that the real one lacks, and can choose the wrong order.", "r²SCAN's large moments on Cr made several metals' volumes over 5% too large in our tests."], "values": {"plasma_frequency_eV": 3.01, "rms_fermi_velocity_1e5_m_per_s": 2.83, "resistivity_times_mean_free_path_1e-16_ohm_m2": 18.2, "lowest_plasma_frequency_eV": 1.73, "highest_plasma_frequency_eV": 4.61, "resistivity_times_mean_free_path_along_best_axis_1e-16_ohm_m2": 8.97, "resistivity_times_mean_free_path_along_worst_axis_1e-16_ohm_m2": 37.2, "spin_polarisation_of_current_percent": -39}, "structure": {"cell": {"a": 6.232, "c": 3.53}, "sites": [["Cr", "3f", 0.3977, 0, 0], ["Cr", "3g", 0.7491, 0, 0.5], ["P", "1a", 0, 0, 0], ["P", "2d", "1/3", "2/3", 0.5]], "relaxed_in": "r²SCAN", "starting_structure": "a calculated one from the Alexandria database"}, "ground_state": {"method": "r²SCAN", "program": "dft", "energy_above_hull_meV_per_atom": 0, "magnetic_order": "ferrimagnetic"}, "notes_on_the_results": {"notes": ["The plasma frequency is 1.73 eV in the ab plane and 4.61 along c, with a root mean square of 3.01.", "The resistivity times λ is 37.2 × 10⁻¹⁶ Ω m² in the ab plane and 8.97 along c, with a harmonic mean of 18.2.", "The mean plasma frequency is 1.67 eV for the majority spin and 2.51 eV for the minority spin, which add in squares. In these sums the two spins have 0.45 and 0.13 states per eV and atom, with root-mean-square velocities of 1.77 and 5.02 × 10⁵ m/s. With one relaxation time, the current's spin polarisation is 39%, in favour of the minority spin."]}, "run_times": {"this_property": ["r²SCAN single point with band energies, 3 runs (9 atoms, 896 k-points, spin-polarised): from 14 s (bands at 70 k-points) to 29 s (bands at 320 k-points) on 16 vCPUs (AMD EPYC), summing to 61 s.", "BoltzTraP2, band interpolation and Boltzmann transport, 2 runs (9 atoms, 10 bands): 6 s (70 irreducible k-points) and 7 s (160 irreducible k-points) on 4 vCPUs (AMD EPYC).", "Together these used 17 vCPU-minutes."]}}